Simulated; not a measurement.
{"formula": "ZrAs8O18", "space_group": "C2/c", "property": "relaxed structure and formation energy", "method": {"name": "r²SCAN", "program": "dft", "known_error": "On oxides and halides in our tests, it missed measured formation enthalpies by 0.07 eV per atom and volumes by 1% on average. Its competing phases and elements may have used any of our builds. Put on one zero, their energies agreed within 0.13 meV per atom in nine of ten, but about one magnetic run in fifty ended in another state."}, "notes": ["A learned potential took the relaxation's first steps, and DFT finished it. No distortion of lower symmetry was looked for, except any that an order of spins or orbitals brings, so the crystal may be unstable against one.", "The hull is built from a list of measured and predicted phases of these elements, in the same method. Most of those were relaxed by a learned potential and then loosely by DFT, which in a few left the potential's cell as it was.", "In our tests the cohesive energies of 22 transition metals missed by 0.4 eV per atom on average, and a compound carries its elements' errors in proportion.", "A label such as As1 counts that element's sites, in the structure's order.", "The formation energy is relative to ω-Zr (lower in r²SCAN than its usual form), black As (not its usual form) and O₂ molecules.", "Our list of phases has no other structure of this formula, so none was compared.", "The gap in r²SCAN is typically 20 to 30% too narrow, by our tests."], "values": {"formation_energy_eV_per_atom": -1.55, "energy_above_hull_meV_per_atom": 0, "cohesive_energy_eV_per_atom": 4.5, "band_gap_eV": 3.9, "gap_is_direct": false, "least_direct_gap_eV": 4.0, "density_g_per_cm3": 4.36, "volume_Å3_per_atom": 13.82, "magnetic_order": "none", "dimensions_of_bonding": 3, "is_polar": false, "nearest_neighbours_Å": {"As–O": 1.66, "Zr–O": 2.17}, "neighbours": {"Zr": "8 O (4 at 2.17, 2 at 2.20 and 2 at 2.31 Å) [ZrO₈ square antiprism]", "As1 and As3": "4 O at 1.66 to 1.73 Å [AsO₄ tetrahedron, angles 101 to 121°]", "As2 and As4": "3 O at 1.78 to 1.83 Å [AsO₃ trigonal pyramid]", "O1, O2, O5 and O6": "1 As at 1.66 to 1.67 Å and 1 Zr at 2.17 to 2.31 Å (As–O–Zr 127 to 133°)", "O3, O4, O7, O8 and O9": "2 As at 1.72 to 1.83 Å (125 to 134° apart)"}, "lowest_mixture_of_other_formulas": [{"formula": "AsO2", "space_group": "Pnma", "share_of_atoms": 0.444, "formation_energy_eV_per_atom": -1.238, "structure_is_from": "the Materials Project"}, {"formula": "ZrAs2O7", "space_group": "P2_1/c", "share_of_atoms": 0.37, "formation_energy_eV_per_atom": -2.053, "structure_is_by_analogy": true}, {"formula": "As2O3", "space_group": "P2_1/c", "share_of_atoms": 0.185, "formation_energy_eV_per_atom": -1.265, "structure_is_from": "the Materials Project"}], "energy_above_that_mixture_meV_per_atom": -5}, "structure": {"cell": {"a": 17.945, "b": 4.902, "c": 17.152, "beta": 98.39}, "sites": [["Zr", "4e", 0, 0.208, 0.25], ["As", "8f", 0.0029, 0.284, 0.6002], ["As", "8f", 0.1249, 0.302, 0.4823], ["As", "8f", 0.143, 0.293, 0.7743], ["As", "8f", 0.1948, 0.3333, 0.1363], ["O", "8f", 0.0355, 0.026, 0.8565], ["O", "8f", 0.046, 0.4605, 0.1535], ["O", "8f", 0.067, 0.1385, 0.547], ["O", "8f", 0.0687, 0.3882, 0.9721], ["O", "8f", 0.0901, 0.4649, 0.3074], ["O", "8f", 0.0991, 0.0278, 0.7277], ["O", "8f", 0.1953, 0.434, 0.5562], ["O", "8f", 0.2027, 0.1949, 0.8573], ["O", "8f", 0.2062, 0.4132, 0.7156]], "relaxed_in": "r²SCAN", "before_relaxation": {"source": "a guess, made by putting other elements into another crystal's structure, and relaxing or resizing it with learned potentials", "space_group": "C2/c", "cell": {"a": 17.973, "b": 4.926, "c": 17.15, "beta": 98.37}, "sites": [["Zr", "4e", 0, 0.2072, 0.25], ["As", "8f", 0.0029, 0.2848, 0.5996], ["As", "8f", 0.1253, 0.3041, 0.4822], ["As", "8f", 0.1427, 0.2936, 0.7744], ["As", "8f", 0.1946, 0.3316, 0.1366], ["O", "8f", 0.0353, 0.0287, 0.8562], ["O", "8f", 0.0458, 0.4604, 0.1531], ["O", "8f", 0.067, 0.1394, 0.5466], ["O", "8f", 0.0689, 0.3868, 0.9728], ["O", "8f", 0.0903, 0.4638, 0.3072], ["O", "8f", 0.0993, 0.0281, 0.7279], ["O", "8f", 0.1947, 0.4343, 0.5571], ["O", "8f", 0.2028, 0.1958, 0.8572], ["O", "8f", 0.2058, 0.4145, 0.7158]]}}, "notes_on_the_results": {"notes": ["Through its 8 O, Zr shares corners with 8 As. Through their 4 O, As1 and As3 each share corners with 2 Zr and 2 As (As–O–As 125 to 131°). Through their 3 O, As2 and As4 each share corners with 3 As (As–O–As 125 to 134°).", "The relaxed crystal is itself among the listed phases, one built by analogy with a form of ThAs₈O₁₈.", "No moments survive from a start with parallel spins.", "The band gap is indirect, from Γ to a point near k = (0, 0.5, 0). The least direct gap lies at Γ. Here k is in the reciprocal axes of the conventional cell."]}, "run_times": {"relaxation_and_ground_state": ["The learned potential PET-MAD, first guess at the structure, which DFT may not use (54 atoms): 22 s on 4 vCPUs (AMD EPYC).", "r²SCAN single point, 2 runs (54 atoms): 16 s (15 k-points, spin-polarised) and 27 s (60 k-points) on 16 vCPUs (AMD EPYC).", "r²SCAN relaxation (54 atoms, 15 k-points, 7 steps): 35 s on 16 vCPUs (AMD EPYC).", "r²SCAN single point with band energies, 2 runs (54 atoms, 15 k-points): 20 s (bands at 28 k-points) and 23 s (bands at 36 k-points) on 16 vCPUs (AMD EPYC).", "Together these used 34 vCPU-minutes."]}}